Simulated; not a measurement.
{"formula": "SmOs2", "space_group": "P6_3/mmc", "property": "surface energy and work function", "of": {"face": "(0 0 0 1)", "terminations": ["Os, with Sm at 0.59 Å beneath it as cut", "Sm, with 3 Os at 1.68 Å beneath it as cut"]}, "method": {"name": "r²SCAN on a slab", "program": "our DFT code", "known_error": "In our r²SCAN tests, work functions were 0.2 eV too low on average and up to 0.7 (37 faces of 16 crystals), and five elements' mean surface energies within 21% of measurement; compounds' are untested."}, "notes": ["The surface stress is rough: in our test on one face of a metal, it went from 0.8 to 1.9 N/m with the mesh and the thickness.", "The cut breaks 37.0 Sm–Os (3.11 to 3.22 Å), 12.3 Os–Os (2.75 Å) and 12.3 Sm–Sm (3.28 Å) bonds per nm², for the two new faces together.", "The slab's two sides differ, so its energy and stress are their means, and any pair of numbers is in the order of the terminations.", "The slab is bare and stoichiometric. A learned potential (PET-OMat) chose its cut and starting positions, from which r²SCAN relaxed it, with its middle held. A reconstruction may have been missed, and no other thickness was tried.", "The values leave out spin–orbit coupling.", "The remaining notes are on the crystal's structure and ground state.", "Sm is calculated as trivalent, with its 4f electrons held in the core, so their moment and levels are left out. Its PAW file is pslibrary's, regenerated with an added f projector that was set by agreement with VASP.", "The ground state's values with spin–orbit coupling are our DFT code's without it, plus the changes that VASP finds in r²SCAN, since our DFT code can't add it with our PAW files that hold 4f electrons in the core."], "caution": "The crystal's structure or ground state is in some doubt; see the notes after the results.", "structure": {"cell": {"a": 5.298, "c": 9.058}, "sites": [["Sm", "4f", "1/3", "2/3", 0.065], ["Os", "2a", 0, 0, 0], ["Os", "6h", 0.83, 0.66, 0.25]], "relaxed_in": "r²SCAN", "starting_structure": "a calculated one from the Materials Project", "slab": {"atoms": 24, "thickness_A": 18.1, "surface_cell": {"a": 5.3, "b": 5.3, "gamma": 120.0}}}, "values": {"mean_surface_energy_J_per_m2": 1.99, "work_function_eV": [3.03, 1.77], "mean_tensile_surface_stress_averaged_over_directions_N_per_m": 0.8, "outer_atoms_move_out_from_slab_middle_A": [{"Os": -0.48}, {"Sm": -0.11}]}, "ground_state": {"method": "r²SCAN", "program": "our DFT code", "energy_above_hull_meV_per_atom": 0, "magnetic_order_without_4f_moments": "none"}, "notes_on_the_results": {"notes": ["Another cut of this face gives 1.91 J/m².", "The remaining notes are on the crystal's structure and ground state.", "Learned potentials relaxed some other structures of this formula and put them higher, and DFT didn't calculate them, so one may still be lower."]}, "run_times": {"this_property": ["The learned potential PET-OMat, first guess at the structure, which DFT may not use (12 atoms): 8 s on 4 vCPUs (Intel Xeon).", "The learned potential PET-OMat, screening and relaxations of candidate slabs, 3 runs (at most 112 atoms): from 39 s (1 face) to 2.9 min (12 faces) on 16 vCPUs (Intel Xeon), summing to 4.8 min.", "Our DFT code, r²SCAN relaxation in a fixed cell, 5 runs (cell with vacuum): from 35 s (24 atoms, 49 k-points, 6 steps) to 10 min (72 atoms, 16 k-points, 14 steps) on 16 vCPUs (AMD EPYC), summing to 14 min.", "Our DFT code, r²SCAN single point, 10 runs: from 9 s (12 atoms, 968 k-points) to 4.6 min (72 atoms, 36 k-points, cell with vacuum) on 16 vCPUs, summing to 13 min.", "Together these used 8.6 vCPU-hours.", "These runs were for 5 cuts of its faces together."]}}